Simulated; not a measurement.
{"formula": "Al2O3", "space_group": "P2_1/m", "property": "relaxed structure and formation energy", "method": {"name": "r²SCAN", "program": "dft", "known_error": "On oxides and halides in our tests, it missed measured formation enthalpies by 0.07 eV per atom and volumes by 1% on average. Its competing phases and elements may have used any of our builds. Put on one zero, their energies agreed within 0.13 meV per atom in nine of ten, but about one magnetic run in fifty ended in another state."}, "notes": ["The hull is built from a list of measured and predicted phases of these elements, in the same method. Most of those were relaxed by a learned potential and then loosely by DFT, which in a few left the potential's cell as it was.", "A label such as Al1 counts that element's sites, in the structure's order.", "The formation energy is relative to fcc Al and O₂ molecules.", "The gap in r²SCAN is typically 20 to 30% too narrow, by our tests."], "structure": {"cell": {"a": 7.397, "b": 2.862, "c": 14.862, "beta": 102.5}, "sites": [["Al", "2e", 0.0049, 0.25, 0.3342], ["Al", "2e", 0.3659, 0.25, 0.6448], ["Al", "2e", 0.4303, 0.25, 0.1788], ["Al", "2e", 0.6349, 0.25, 0.5638], ["Al", "2e", 0.6722, 0.25, 0.9961], ["Al", "2e", 0.9904, 0.25, 0.8561], ["O", "2e", 0.1767, 0.25, 0.9511], ["O", "2e", 0.3639, 0.25, 0.517], ["O", "2e", 0.4312, 0.25, 0.3564], ["O", "2e", 0.4467, 0.25, 0.7696], ["O", "2e", 0.4825, 0.25, 0.0654], ["O", "2e", 0.7608, 0.25, 0.8748], ["O", "2e", 0.7894, 0.25, 0.3583], ["O", "2e", 0.877, 0.25, 0.6228], ["O", "2e", 0.9944, 0.25, 0.2116]], "relaxed_in": "r²SCAN", "before_relaxation": {"source": "a calculated one from the Alexandria database", "space_group": "P2_1/m", "cell": {"a": 7.466, "b": 2.886, "c": 15.091, "beta": 102.4}, "sites": [["Al", "2e", 0.0037, 0.25, 0.3342], ["Al", "2e", 0.3697, 0.25, 0.6456], ["Al", "2e", 0.4266, 0.25, 0.177], ["Al", "2e", 0.6362, 0.25, 0.5628], ["Al", "2e", 0.6732, 0.25, 0.9971], ["Al", "2e", 0.9911, 0.25, 0.8556], ["O", "2e", 0.1782, 0.25, 0.9493], ["O", "2e", 0.3625, 0.25, 0.5174], ["O", "2e", 0.4299, 0.25, 0.3581], ["O", "2e", 0.455, 0.25, 0.7697], ["O", "2e", 0.4808, 0.25, 0.0648], ["O", "2e", 0.7642, 0.25, 0.8773], ["O", "2e", 0.7858, 0.25, 0.3556], ["O", "2e", 0.8791, 0.25, 0.6222], ["O", "2e", 0.996, 0.25, 0.2122]]}}, "values": {"formation_energy_eV_per_atom": -3.215, "energy_above_hull_meV_per_atom": 93, "cohesive_energy_eV_per_atom": 6.36, "band_gap_eV": 4.64, "gap_is_direct": false, "least_direct_gap_eV": 4.69, "density_g_per_cm3": 3.31, "volume_Å3_per_atom": 10.24, "magnetic_order": "none", "dimensions_of_bonding": 3, "is_polar": false, "nearest_neighbours_Å": {"Al–O": 1.71}, "neighbours": {"Al1 and Al6": "4 O at 1.71 to 1.81 Å [AlO₄ tetrahedron, angles 106 to 119°]", "Al2, Al4 and Al5": "6 O at 1.82 to 2.08 Å [AlO₆ octahedron, uneven bonds, angles 80 to 103°]", "Al3": "6 O (3 at 1.78 to 1.81, 2 at 2.05 and 1 at 2.64 Å)", "O1": "3 Al (1 at 1.75 and 2 at 1.88 Å)", "O2 and O5": "4 Al at 1.81 to 1.98 Å", "O3": "5 Al (2 at 1.99, 2 at 2.08 and 1 at 2.64 Å)", "O4, O7 and O9": "3 Al at 1.71 to 1.83 Å", "O6": "4 Al (1 at 1.78 and 3 at 2.05 Å)", "O8": "3 Al (2 at 1.73 and 1 at 1.82 Å)"}, "shortest_distances_of_other_pairs_Å": {"Al–Al": 2.54}, "lowest_mixture_of_other_formulas": [{"formula": "Al5O8", "space_group": "P6_3mc", "share_of_atoms": 0.975, "formation_energy_eV_per_atom": -3.071, "structure_is_from": "the Materials Project"}, {"formula": "Al", "share_of_atoms": 0.025}], "energy_above_that_mixture_meV_per_atom": -220}, "measured": ["Measured on Al2O3 (α (sapphire), R-3c): band gap 8.8 eV.", "Measured on Al2O3 (α, R-3c): band gap 8.8 eV (direct).", "Measured on Al2O3 (R-3c): band gap 8.8 eV.", "Measured on Al2O3 (sapphire, R-3c): band gap 8.86 eV (perpendicular orientation).", "Measured on Al2O3 (phase not stated): band gap 8.7 eV.", "Measured on Al2O3 (phase not stated): cohesive energy 6.386 eV per atom (heats of formation).", "Measured on Al2O3 (α, R-3c): cohesive energy 3052 kJ/mol, or 6.326 eV per atom (0 K, from formation enthalpies).", "Measured on Al2O3 (phase not stated): cohesive energy 3060 kJ/mol (enthalpy of atomization).", "Measured on Al2O3 (trigonal, R-3c): density 3.9 g/cm³.", "Measured on Al2O3 (corundum, R-3c): density 4 g/cm³ (ruby).", "Measured on Al2O3 (α, R-3c): density 3.97 g/cm³ (theoretical density).", "Measured on Al2O3 (phase not stated): formation enthalpy -1678 kJ/mol.", "Measured on Al2O3 (α, R-3c): formation enthalpy -1675.7 kJ/mol.", "Measured on Al2O3 (corundum (α), R-3c): formation enthalpy -399.09 kcal/mol, or -3.4612 eV/atom (298 K).", "Measured on Al2O3 (R-3c): volume 8.50 Å³/atom (diffraction).", "Measured on Al2O3 (R-3c): volume 8.53 Å³/atom (diffraction).", "Measured on Al2O3 (R-3c): volume 8.47 Å³/atom (300 K, diffraction)."], "notes_on_the_results": {"notes": ["DFT reaches this structure both by itself and after a learned potential has taken the relaxation's first steps. No distortion of lower symmetry was looked for, except any that an order of spins or orbitals brings, so the crystal may be unstable against one.", "Through its 4 to 6 O, each Al shares a face with 0 to 1 Al, edges with 0 to 6 Al, and corners with 4 to 9 Al (Al–O–Al 108 to 146°).", "The crystal lies 93 meV per atom above another structure of this formula, a measured one (COD 2300448) in space group R-3c. That structure has a formation energy of −3.308 eV per atom and 8.5 Å³ per atom, and is listed with 10 atoms in its primitive cell. On its own mesh of k-points, that structure's gap is 7.1 eV in r²SCAN.", "No moments survive from a start with parallel spins.", "The band gap is indirect, from a point near k = (0.51, 0.12, −0.4) to Γ. The least direct gap lies at Γ. Here k is in the reciprocal axes of the conventional cell."]}, "run_times": {"relaxation_and_ground_state": ["The learned potential PET-MAD, first guess at the structure, which DFT may not use (30 atoms): 17 s on 4 vCPUs (AMD EPYC).", "r²SCAN single point, 3 runs (30 atoms): from 8 s to 15 s (both of those: 30 k-points, spin-polarised) on 16 vCPUs (Intel Xeon), summing to 36 s.", "r²SCAN relaxation, 2 runs (30 atoms): 10 s (24 k-points, 6 steps) and 16 s (30 k-points, 7 steps) on 16 vCPUs (Intel Xeon).", "r²SCAN single point with band energies, 2 runs (30 atoms, 30 k-points): 7 s (bands at 86 k-points) and 9 s (bands at 13 k-points) on 16 vCPUs.", "Together these used 22 vCPU-minutes."]}}